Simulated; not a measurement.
{"property": "adsorption energy", "adsorbate": "MeSO3H", "adsorbate_name": "methanesulfonic acid", "adsorbate_formula": "CH4O3S", "surface": "bare Mo(110)", "series": ["Adsorption of MeSO3H on the close-packed faces of bare metals, changing the metal", "Adsorption of MeSO3H on the metals, nitrides and oxides that meet in selective deposition, changing the surface"], "definition": "The energy of the slab with one adsorbate, less those of the relaxed clean slab and the free adsorbate, so that a negative one means binding. It has no zero-point, thermal or spin–orbit term.", "method": "Plane-wave PAW DFT, with a dipole correction and Gaussian smearing of 0.2 eV, extrapolated to none. r²SCAN+rVV10 relaxed the slabs at a cutoff of 570 eV with a Γ-centred 3×3 mesh. rev-vdW-DF2 and vdW-DF2 each relaxed the lowest structure and its references again, with no search of its own (so a looser form may be lower in it) and with the slab scaled to its own lattice, at 510 eV (570 for vdW-DF2). The free adsorbate is in a box, at Γ with 0.01 eV of smearing, relaxed from a conformer that the learned potential OrbMol chose. The DFT code's cutoffs are the middle of a smooth edge, and its single points have its search for lower electronic states. The slab's runs have no spin.", "slab": "The slab was cut from the bulk crystal, with 4 atomic layers. The lowest 2 are held at the bulk's places. Its cell has 64 Mo, and one adsorbate on one side, which is 0.89 per nm².", "search": "The learned potential PET-MAD with D3 and another learned potential proposed poses from 240 starts and 48 further moves. DFT took a few steps in 13 trials, and went on to relax 6. The search was for the whole molecule, and didn't look for its reactions, whose products may lie much lower. Starts were put in contact, so a barrier may lie between the gas and a structure here.", "known_errors": "Against 16 measured energies of NH₃ and small organic molecules on Cu, Ag, Au and Pt, r²SCAN+rVV10 failed our check. It missed them by 0.22 eV on average (31% of their mean), always binding too strongly, and changes between like cases by 0.22 eV (42%). The other methods' errors in the energies were 11% in rev-vdW-DF2, 34% in vdW-DF2 and 55% in RPBE (4 cases). Against the RPA on its own structures, on Cu, Ru, Mo and TiN, r²SCAN+rVV10 bound molecules more strongly by 0.42 eV on average (44%, in 38 cases), and atoms and radicals by 0.45 eV (12%, in 17). rev-vdW-DF2 did so by 21% and 13%. In 70 random cases, two searches that were at least as thorough as this one differed by over 0.05 eV in five (by up to 1.2 eV, or about 50%), and in a sixth only one of them found a minimum with the molecule whole. So a lower structure is missed in a few per cent or more. In 25 cases, 1.3 to 2 times the area moved the energy by 0.02 eV on average (1%), and 0.19 at most. On ten metallic faces two more held layers moved CO's and O's energies by 0.06 eV on average (2%), and by 0.13 at most.", "adsorption_energy_eV": {"r²SCAN+rVV10": -1.19, "rev-vdW-DF2": -0.99, "vdW-DF2": -0.64}, "agreement": "The 3 functionals agree on the sign. They span 0.55 eV, or 46% of r²SCAN+rVV10's value.", "lower_product_from_another_start": {"about": "So in r²SCAN+rVV10 the whole adsorbate is at best metastable. The barrier to this wasn't calculated and may be high, and other products may lie lower.", "binding": "It is split into CH3OS (bonded to the surface's Mo), O (bonded to the surface's Mo) and OH (bonded to the surface's Mo). Within the adsorbate 2 S–O bonds opened.", "energy_from_the_same_zero_eV": {"r²SCAN+rVV10": -6.6, "rev-vdW-DF2": -6.34, "vdW-DF2": -6.11}}, "log10_of_the_desorption_rate_per_s": {"about": "Only an estimate, which takes the binding energy for the barrier. Its prefactor of 1e16 per second is assumed, and could be off by two or three powers of ten. Each 0.1 eV of error in the energy is about another, and r²SCAN+rVV10 mostly binds too strongly, so the true rate is probably higher, and may lie outside the range. A reaction may come first.", "150 °C": {"r²SCAN+rVV10": 2, "range_over_the_functionals": [2, 8]}, "300 °C": {"r²SCAN+rVV10": 6, "range_over_the_functionals": [6, 10]}}, "in_r²SCAN+rVV10": {"geometry": {"about": "A bond here is a distance within 0.4 Å of the sum of two covalent radii, or 0.3 Å with H.", "binding": "2 of its O are each bonded to 1 Mo of the surface.", "bonds_to_the_surface": {"adsorbate O (which had bonds to 1 S) to surface Mo": {"ang": [2.32, 2.35], "bond_index_ICOBI": [0.2, 0.19]}}, "height_of_its_lowest_O_over_the_outermost_Mo_ang": 2.34, "its_most_changed_bonds_free_and_adsorbed_ang": {"O–H": [[0.967, 1.036]], "S–O": [[1.607, 1.55], [1.424, 1.456], [1.432, 1.459]], "S–C": [[1.766, 1.749]]}, "largest_move_in_the_slab_but_for_H_ang": {"Mo": 0.09}, "shortest_distance_to_its_periodic_images_ang": 7.92}, "parts_of_the_energy_eV": {"straining_the_slab": 0.12, "straining_the_adsorbate": 0.27, "joining_the_two_in_those_shapes": -1.58}, "rVV10's_term_within_the_whole_eV": -0.41, "bader_charges_e": {"net_on_the_adsorbate's_atoms": -0.17, "at_its_closest_bonds_before_and_after": {"adsorbate O (which had bonds to 1 S)": [-1.38, -1.4], "surface Mo": [-0.07, 0.14]}}, "dipole_of_the_free_adsorbate_debye": 3.8, "work_function_clean_and_covered_eV": [4.74, 3.3], "d_band_centre_of_the_clean_site_from_the_fermi_level_eV": {"Mo": -0.22}, "other_relaxed_structures": [{"binding": "1 of its O is bonded to 1 Mo of the surface.", "closest_bonds": ["adsorbate O (which had bonds to 1 S) to surface Mo, 2.20 Å"], "energy_from_the_same_zero_eV": -1.12}], "structure": {"about": "In Å, from the slab's nearest atom, with z along the outward normal.", "cell_ang": [[10.891, 0.0, 0.0], [-3.63, 10.268, 0.0], [0.0, 0.0, 28.0]], "adsorbate": ["C -1.03 -1.12 4.58", "S -0.58 -1.35 2.90", "O -1.53 -2.30 2.33", "O -0.49 -0.04 2.27", "O 0.84 -1.96 3.06", "H -1.01 -2.10 5.07", "H -2.03 -0.71 4.57", "H -0.32 -0.43 5.03", "H 1.39 -1.81 2.19"], "nearest_atoms_of_the_slab": ["Mo 0.00 0.00 0.00", "Mo -1.80 -2.55 0.02", "Mo 0.93 -2.59 -0.13", "Mo 2.71 0.00 -0.07", "Mo 3.62 -2.56 -0.06", "Mo -2.76 0.03 -0.11", "Mo -0.92 2.60 -0.09", "Mo -0.91 -5.14 -0.10", "Mo -4.55 -2.57 -0.08", "Mo 1.81 -5.12 -0.07"]}}, "as_the_other_functionals_relaxed_it": {"rev-vdW-DF2": {"lattice_longer_by_percent": 0.1, "bond_from_its_O_to_Mo_ang": 2.32}, "vdW-DF2": {"lattice_longer_by_percent": 2.7, "bond_from_its_O_to_Mo_ang": 2.5}}, "orbital_levels_from_the_vacuum_eV": {"about": "An empty level within 1.2 eV of the vacuum is left out.", "r²SCAN+rVV10": {"free_adsorbate": {"highest_filled": -7.95}}}, "runs_below": "They are those on the slab with its adsorbate, and any that ran out of memory. The references' had like inputs, and are left out with their warnings. The first steps were stopped after six on purpose, which the DFT code can call a failure.", "run_times": ["relaxations with a learned potential, and not DFT (73 atoms): 27 s on one shared H100.", "search for poses with the learned potential PET-MAD-S 1.6.0 and D3 (73 atoms): 909 s on 16 vCPUs (AMD EPYC).", "r²SCAN+rVV10 first steps from several poses in the DFT code, 4 runs (73 atoms): 1,065 to 2,228 s each on 8 vCPUs (AMD EPYC).", "r²SCAN+rVV10 relaxation, 6 runs (73 atoms): 155 to 1,664 s each on 8 vCPUs (AMD EPYC).", "run in the DFT code that needed more memory, 2 runs: 310 to 459 s each on 8 vCPUs (AMD EPYC).", "r²SCAN+rVV10 single point (73 atoms): 447 s on 16 vCPUs (AMD EPYC).", "r²SCAN+rVV10 single point, 2 runs (73 atoms): 387 to 417 s each on 8 vCPUs (AMD EPYC).", "rev-vdW-DF2 relaxation, 2 runs (73 atoms): 305 to 395 s each on 8 vCPUs (AMD EPYC).", "rev-vdW-DF2 single point, 2 runs (73 atoms): 111 to 131 s each on 8 vCPUs (AMD EPYC).", "vdW-DF2 relaxation, 2 runs (73 atoms): 923 to 1,577 s each on 8 vCPUs (AMD EPYC).", "vdW-DF2 single point, 2 runs (73 atoms): 99 to 100 s each on 16 vCPUs (AMD EPYC)."]}